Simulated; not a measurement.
{"formula": "BaVS3", "space_group": "Cmc2_1", "property": "relaxed structure and formation energy", "method": {"name": "r²SCAN", "program": "dft", "known_error": "On compounds other than oxides and halides in our tests, it missed measured formation enthalpies by 0.06 eV per atom and volumes by 1.6% on average. Its competing phases and elements may have used one too. Put on one zero, their energies agreed within 0.13 meV per atom in nine of ten, but about one magnetic run in fifty ended in another state."}, "notes": ["A learned potential took the relaxation's first steps, and DFT finished it. No distortion of lower symmetry was looked for, except any that an order of spins or orbitals brings, so the crystal may be unstable against one.", "The hull is built from a list of measured and predicted phases of these elements, in the same method. Most of those were relaxed by a learned potential and then loosely by DFT, which in a few left the potential's cell as it was.", "In our tests the cohesive energies of 22 transition metals missed by 0.4 eV per atom on average, and a compound carries its elements' errors in proportion.", "A label such as S1 counts that element's sites, in the structure's order.", "The formation energy is relative to bcc Ba, bcc V and orthorhombic S₈.", "The relaxed crystal is itself among the listed phases, one from the Materials Project.", "Its gap is called direct or indirect in the zone of the magnetic cell, which is twice as large as the crystal's primitive cell and folds its bands.", "r²SCAN can choose the wrong magnetic order, or give one to a crystal that really has none."], "caution": "Some of these results are doubtful; see the notes after them.", "structure": {"cell": {"a": 6.791, "b": 11.896, "c": 5.778}, "sites": [["Ba", "4a", 0, 0.1653, 0], ["V", "4a", 0, 0.4595, 0.3005], ["S", "4a", 0, 0.3039, 0.4879], ["S", "8b", 0.2332, 0.4354, 1.0026]], "relaxed_in": "r²SCAN", "before_relaxation": {"source": "a measured one from the Crystallography Open Database", "space_group": "Cmc2_1", "cell": {"a": 6.757, "b": 11.487, "c": 5.599}, "sites": [["Ba", "4a", 0, 0.1636, 0], ["V", "4a", 0, 0.479, 0.251], ["S", "4a", 0, 0.3302, 0.513], ["S", "8b", 0.2442, 0.4166, 0.992]]}}, "values": {"formation_energy_eV_per_atom": -1.661, "energy_above_hull_meV_per_atom": 15, "cohesive_energy_eV_per_atom": 4.77, "band_gap_eV": 0.7, "gap_is_direct": true, "least_direct_gap_eV": 0.7, "density_g_per_cm3": 4.05, "volume_Å3_per_atom": 23.34, "magnetic_order": "antiferromagnetic", "kind_of_order_is_decided_in_this_method": false, "net_moment_μB_per_formula_unit": 0.0, "dimensions_of_bonding": 3, "is_polar": true, "nearest_neighbours_Å": {"V–S": 2.14, "Ba–S": 3.27}, "neighbours": {"Ba": "12 S at 3.27 to 3.63 Å [BaS₁₂ anticuboctahedron]", "V": "5 S (1 at 2.14, 2 at 2.33 and 2 at 2.36 Å) and 2 V at 3.05 Å [VS₅ square pyramid]", "S1": "1 V at 2.14 Å and 4 Ba (1 at 3.27, 1 at 3.39 and 2 at 3.42 Å)", "S2": "2 V at 2.33 and 2.36 Å (81° apart) and 4 Ba at 3.28 to 3.63 Å"}, "shortest_distances_of_other_pairs_Å": {"Ba–V": 3.88}, "lowest_mixture_of_other_formulas": [{"formula": "Ba3V2S7", "space_group": "P6_3", "share_of_atoms": 0.48, "formation_energy_eV_per_atom": -1.826, "structure_is_by_analogy": true}, {"formula": "Ba3V2S8", "space_group": "R-3m", "share_of_atoms": 0.347, "formation_energy_eV_per_atom": -1.705, "structure_is_from": "OQMD"}, {"formula": "V5S8", "space_group": "C2/m", "share_of_atoms": 0.173, "formation_energy_eV_per_atom": -1.2, "structure_is_from": "the Materials Project"}], "energy_above_that_mixture_meV_per_atom": 15}, "measured": ["Measured at an unlisted temperature: a = 6.757 Å, b = 11.487 Å and c = 5.599 Å (Ghedira et al., Journal of Physics C Solid State Physics, 1986; COD 1008375). The relaxed volume is 7.4% larger. In the measured cell, the relaxed fractional coordinates put the farthest atom 0.36 Å from its measured place.", "Measured on BaVS3 (hexagonal, P63/mmc): density 4.28 g/cm³ (X-ray diffraction).", "Measured: volume 21.73 Å³/atom (diffraction)."], "notes_on_the_results": {"notes": ["In a separate calculation of its elastic constants at 0 K, a strain lowered the structure's energy, so it came out mechanically unstable. These values are for it undistorted.", "Its volume ends 7% larger than in the measured structure from which it began, which is beyond the usual error.", "Another structure of this formula, one from the Materials Project in space group C222_1, lies 21 meV per atom above the crystal.", "The magnetic order is undecided, since the lowest states are too close to rank with confidence.", "The gap depends on the order: in r²SCAN and on the same k-points, another state, with a net moment of 1.0 μB per formula unit, has a gap that is 0.05 eV narrower.", "Without a U, the gap in r²SCAN of a compound with moments on an open d shell can be several times too narrow."]}, "run_times": {"relaxation_and_ground_state": ["r²SCAN single point, 8 runs (10 atoms): from 9 s (96 k-points, light settings) to 31 s (48 k-points, spin-polarised) on 4 vCPUs, summing to 2.3 min.", "r²SCAN single point, 9 runs (spin-polarised): from 7 s (20 atoms, 48 k-points, light settings) to 31 s (20 atoms, 126 k-points) on 16 vCPUs, summing to 2.1 min.", "r²SCAN relaxation (10 atoms, 192 k-points, spin-polarised, 10 steps): 34 s on 16 vCPUs (AMD EPYC).", "r²SCAN single point with band energies, 2 runs (20 atoms, 126 k-points, spin-polarised): 35 s (bands at 21 k-points) and 85 s (bands at 113 k-points) on 16 vCPUs.", "Together these used 85 vCPU-minutes."]}}